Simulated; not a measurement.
{"formula": "Ba2ZnSnSe5", "space_group": "Cmc2_1", "property": "electric field gradients and quadrupole couplings", "method": {"name": "r²SCAN+rVV10", "program": "dft", "known_error": "In our tests on 74 crystals, 83 quadrupole couplings of various elements lay typically 10% from the measured ones, and within 25% four times in five, though small ones can be far off."}, "notes": ["The gradients are for atoms at rest. Vzz is the tensor's principal value of largest size. A coupling is the size of eQVzz/h, for the isotope's tabulated quadrupole moment Q (Stone, IAEA, INDC(NDS)-0833, 2021). A site's number counts its element's sites in the structure's order.", "Spin–orbit coupling is left out, which can move the gradients at and beside Sn. In our tests it moved some heavy elements' by next to nothing, and Bi's in Bi₂Se₃ by over half."], "caution": "Some of these results are doubtful; see the notes after them.", "values": {"sites": {"Ba1": {"Vzz_1e21_V_per_m2": -11.3, "asymmetry": 0.83, "isotope": "137Ba", "quadrupole_coupling_size_MHz": 64.7, "highest_NQR_line_MHz": 35.8}, "Ba2": {"Vzz_1e21_V_per_m2": 5.2, "asymmetry": 0.11, "isotope": "137Ba", "quadrupole_coupling_size_MHz": 29.7, "highest_NQR_line_MHz": 14.9}, "Zn": {"Vzz_1e21_V_per_m2": 5.48, "asymmetry": 0.55, "Vzz_axis": "towards a neighbouring Se", "isotope": "67Zn", "quadrupole_coupling_size_MHz": 16.2, "highest_NQR_line_MHz": 4.6}, "Sn": {"Vzz_1e21_V_per_m2": -10.1, "asymmetry": 0.25}, "Se1": {"Vzz_1e21_V_per_m2": 17.6, "asymmetry": 0.99}, "Se2": {"Vzz_1e21_V_per_m2": -25.5, "asymmetry": 0.65}, "Se3": {"Vzz_1e21_V_per_m2": 14.2, "asymmetry": 0.87}, "Se4": {"Vzz_1e21_V_per_m2": 32.8, "asymmetry": 0.17}, "Se5": {"Vzz_1e21_V_per_m2": 15.7, "asymmetry": 0.37}}}, "structure": {"cell": {"a": 4.193, "b": 18.871, "c": 12.931}, "sites": [["Ba", "4a", 0, 0.1116, 0], ["Ba", "4a", 0, 0.1261, 0.3857], ["Zn", "4a", 0, 0.4348, 0.2581], ["Sn", "4a", 0, 0.2134, 0.6723], ["Se", "4a", 0, 0.0699, 0.6553], ["Se", "4a", 0, 0.2823, 0.0326], ["Se", "4a", 0, 0.3029, 0.3182], ["Se", "4a", 0, 0.3516, 0.6908], ["Se", "4a", 0, 0.501, 0.4144]], "relaxed_in": "r²SCAN+rVV10", "starting_structure": "a calculated one from the Alexandria database"}, "ground_state": {"method": "r²SCAN+rVV10", "program": "dft", "energy_above_hull_meV_per_atom": 52, "magnetic_order": "none"}, "notes_on_the_results": {"notes": ["Where the asymmetry is near 1, Vzz's sign and axis say little.", "The remaining notes are on the crystal's structure and ground state.", "In r²SCAN+rVV10, a gap as narrow as this crystal's is often half the real one, or less."]}, "run_times": {"this_property": ["r²SCAN+rVV10 single point with electric field gradients (18 atoms, 80 k-points): 24 s on 16 vCPUs (AMD EPYC)."]}}